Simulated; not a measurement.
{"formula": "Pt2Zn3Ge2", "space_group": "P6_3/mmc", "property": "optical response and colour of a metal", "method": {"name": "r²SCAN", "program": "dft", "known_error": "In our tests on 21 metals, its reflectance near 633 nm missed the measured one by 4 percentage points in the median, but by 19 to 28 in copper, TiN and AuAl₂, and in an earlier test by 38 in VN."}, "notes": ["The spectrum is that of independent particles, without local fields or spin–orbit coupling. The free electrons' damping isn't calculated, but taken as 0.1 eV. The transitions between bands are smeared by 0.1 eV, and their lifetimes, which would smooth peaks and dips, are left out.", "A reflectance is a flat surface's at normal incidence, and the colour is that of its mirror reflection in daylight. They and ε are means over polarisations. The film is free-standing and has that mean ε, and the sunlight is AM1.5G. The sphere is far smaller than the wavelength, and a value for a range is a mean over photon energy. The dip is the lowest clear local minimum from 390 to 750 nm, and its place is only rough.", "The lowest plasmon is taken as the first energy at which ε₁ rises through zero with an ε₂ under 2, or under 5 if that zero is sharp. The strongest peak of energy loss can lie far higher. Over 8 eV ε₁ often grazes zero, so the plasmon can be many eV wide, and another zero could have counted. Its energy hasn't been tested against measurement."], "structure": {"cell": {"a": 4.213, "c": 15.049}, "sites": [["Pt", "2a", 0, 0, 0], ["Pt", "2c", "1/3", "2/3", 0.25], ["Zn", "2d", "1/3", "2/3", 0.75], ["Zn", "4e", 0, 0, 0.1667], ["Ge", "4f", "1/3", "2/3", 0.0694]], "relaxed_in": "r²SCAN", "starting_structure": "a calculated one, made by putting other elements into a structure from the Materials Project or the Crystallography Open Database and relaxing it with the learned potential PET-OMat"}, "values": {"unscreened_plasma_energy_of_free_electrons_eV": 5.52, "least_unscreened_plasma_energy_over_polarisations_eV": 4.02, "polarisation_of_plasmon_and_onset": "across c", "lowest_plasmon_eV": 15.68, "interband_onset_eV": null, "reflectance_percent": {"450 nm": 62, "550 nm": 59, "633 nm": 60, "650 nm": 60}, "permittivity_at_633_nm": {"ε1": -5.7, "ε2": 22}, "dip_in_reflectance": {"wavelength_nm": 510, "reflectance_percent": 58}, "interband_ε2": {"0.5 eV": 61, "0.75 eV": 50, "1 eV": 34, "1.25 eV": 21, "1.5 eV": 22, "2 eV": 22, "3 eV": 10, "5 eV": 8.4}, "plasmonic_quality_−ε1/ε2_at_633_nm": 0.26, "colour_CIELAB": {"L*": 82, "a*": 2, "b*": -2, "C*": 3}, "sunlight_absorbed_by_an_opaque_piece_percent": 34, "daylight_through_a_10_nm_film_percent": 22, "width_of_hyperbolic_range_eV": 0.0, "absorption_of_a_small_sphere_in_water_um2_per_um3": {"400 to 700 nm": 16, "700 to 1350 nm": 4.7}, "mean_interband_ε2_from_800_to_2500_nm": 36}, "ground_state": {"method": "r²SCAN", "program": "dft", "energy_above_hull_meV_per_atom": 53, "magnetic_order": "none"}, "notes_on_the_results": {"notes": ["The free electrons' plasma energy is 5.52 eV (6.1 across c and 4.0 along c). The plasmon is given for light polarised across c, where the crystal conducts best. That polarisation's ε₁ first rises through zero at 4.66 eV, but with an ε₂ of 7.0 that is too damped to count as a plasmon. The lowest zero that is sharp, or has little loss, is the plasmon at 15.68 eV.", "Up to 8 eV, the mean ε₂ of the transitions between bands has a local peak of 9.6 at 4.5 eV. For light polarised across c, the ε₂ of the transitions between bands is already over 1 at 0.3 eV, the lowest energy that is looked at, so no onset is given. A clear window, in which it stays under 1 just above the plasmon, is looked for only where the plasmon lies under 5 eV.", "At 633 nm, depending on the polarisation, it reflects 58% across c and 65% along c, a contrast of 7 points.", "The absorption of a small sphere of it in water has no strong, clear peak between 0.5 and 5 eV, but rises to 56 μm² per μm³ by 5 eV. The sphere's plasmon needs ε₁ near −3.5 and a small ε₂.", "From 3.38 eV to 4.54 eV, ε₁ is negative for one polarisation and positive for another, and that is the widest of several such stretches. But to count as hyperbolic it has to be larger in size than ε₂ in both, and no such range is 0.05 eV wide. Within that stretch it comes nearest at 4.16 eV, where ε is −1.1 + 6.9i across c and 2.7 + 7.6i along c."]}, "run_times": {"this_property": ["r²SCAN single point with independent-particle optics (14 atoms, 300 k-points, 191 bands, k·p interpolation between the k-points): 63 s on 4 vCPUs (AMD EPYC)."]}}